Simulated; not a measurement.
{"formula": "CaHfWO6", "space_group": "P-31c", "property": "band gap under pressure", "method": {"name": "r²SCAN, from cells of slightly less and more volume with the shape and atoms relaxed, at 0 K", "program": "dft", "known_error": "In our tests of r²SCAN on nine mostly stiff crystals without moments, the gap's dE/d ln V was on average 1.0 eV from the measured one and its dE/dP 7 meV per GPa, though a soft crystal's error per GPa can be many times that."}, "notes": ["The slopes leave out spin–orbit coupling, which can change them.", "The remaining notes are on the crystal's structure and ground state.", "In a wide-gap oxide of Ti, V, Nb, Ta, Mo or W, the gap in r²SCAN is typically 0 to 15% below the measured edge of absorption, by our tests."], "caution": "Some of these results are doubtful; see the notes after them.", "structure": {"cell": {"a": 5.313, "c": 9.839}, "sites": [["Ca", "2b", 0, 0, 0], ["Hf", "2c", "1/3", "2/3", 0.25], ["W", "2d", "2/3", "1/3", 0.25], ["O", "12i", 0.0215, 0.3786, 0.6412]], "relaxed_in": "r²SCAN", "starting_structure": "a calculated one from the Alexandria database"}, "values": {"gap_slope_with_pressure_meV_per_GPa": 10.2, "gap_slope_with_log_volume_eV": -0.96, "least_direct_gap_slope_with_log_volume_eV": -0.39, "hydrostatic_bulk_modulus_GPa": 94.7}, "ground_state": {"method": "r²SCAN", "program": "dft", "energy_above_hull_meV_per_atom": 106, "band_gap_eV": 3.89, "band_gap_with_spin_orbit_eV": 3.8, "magnetic_order": "none"}, "notes_on_the_results": {"notes": ["With 2% less and more volume (steps of 0.02 in ln V), and the shape and atoms relaxed, the pressure changes by +2.00 and −1.79 GPa, which is a bulk modulus of 94.7 GPa. Each 1% of volume changes a by 0.13% and c by 0.75%.", "The r²SCAN gap changes by +20 meV when squeezed and by −19 meV when stretched, so dE/d ln V is −0.96 eV and dE/dP is 10.2 meV per GPa.", "The least direct gap changes by +8 meV when squeezed and by −8 meV when stretched, so its dE/d ln V is −0.39 eV and its dE/dP is 4.1 meV per GPa.", "A slope of under 1 eV in the volume is within the method's error, so even its sign is unsure."]}, "run_times": {"this_property": ["r²SCAN relaxation in a fixed cell, 5 runs (18 atoms, 196 k-points): from 10 s (1 step) to 16 s (4 steps) on 16 vCPUs (AMD EPYC), summing to 59 s.", "r²SCAN single point with band energies, 3 runs (18 atoms, 48 k-points, bands at 31 k-points): 20 to 21 s each on 4 vCPUs (AMD EPYC), summing to 61 s.", "Together these used 20 vCPU-minutes."]}}